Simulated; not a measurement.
{"material": "P6₄22 TaSi₂(10-10) on I4₁/amd Mo₂N(101)", "family": "joints between two conductors", "design": {"substrate": "Mo2N", "film": "TaSi2", "fit": 1}, "method": "One abrupt interface between two stoichiometric slabs in vacuum, at 0 K, with the film strained to the substrate. Indices are on the axes of each space group's standard setting. Each crystal was relaxed beforehand in r²SCAN+rVV10 in VASP. The learned potential PET-MAD ranked its faces and endings, and with D3 chose the arrangement, and but for magnetic metals and some other magnets set the film's thinning and inner displacements and each slab's far face, which DFT holds as they are. r²SCAN+rVV10 in our DFT code (PAW, 480 eV, dipole correction) relaxed up to 6 Å on each side of the interface, and the same atoms of each slab alone, for up to three pairs of endings. The values are those of the pair with the highest work of separation less the cost of its two cuts, which is the potential's less what the bare slabs gain in DFT.", "check_against_measurements": {"summary": "The works were compared with published values for 30 pairs. The 6 pairs of solid elements, whose values rest on estimated surface energies, were 0.27 J/m² off (root mean square), but the 24 of a metal on a carbide, nitride or boride, mostly measured as liquid drops and then raised by 28% (the median by which the solid metals' calculated surface energies exceed their liquids' measured surface tensions), were 1.3 J/m² too high on average, and their differences hardly beat predicting none (1.15 against 1.26 J/m²). The work functions of 41 faces, nearly all of elements, were 0.31 eV off, and 0.11 eV too low on average. Works between other compounds, and the distance, are unchecked. About a fifth of the library was added after this comparison: most of its magnets, ordered alloys and semimetals, every crystal of over 24 atoms, and those with Pr, Nd or a noble gas.", "properties": {"work of separation": {"bar": "missed, with an error in a change of 1.18 J/m², against a bar of 0.45 and 1.44 for predicting no change", "least_change_taken_as_resolved": "1.45 J/m²"}, "contact potential": {"bar": "missed, with an error in a change of 0.41 eV, against a bar of 0.30 and 0.82 for predicting no change", "least_change_taken_as_resolved": "0.45 eV"}}}, "warnings": ["Nothing tests how far the two crystals would react in time, or whether this interface could be grown. Other faces, endings or oxygen contents can give very different values."], "caution": "Some of these results are doubtful; see the notes after them.", "substrate": {"formula": "Mo2N", "space_group": "I4_1/amd", "lattice_lengths_A": [4.255, 4.255, 7.913], "face": "(101)", "cells_in_the_ending": 1, "outer_planes_before_relaxing": "Mo, Mo at 0.8 Å, MoN at 1.8 Å, MoN at 2.8 Å", "on_the_relaxed_bare_face": "each element's outermost atom lies at a depth of 0.0 Å for Mo and 1.2 Å for N", "bare_work_function_eV": 3.66}, "film": {"formula": "TaSi2", "space_group": "P6_422", "lattice_lengths_A": [4.767, 4.767, 6.553], "face": "(10-10)", "cells_in_the_ending": 1, "outer_planes_before_relaxing": "Ta, Si₂ at 0.7 Å, Si at 1.3 Å, Ta₂ at 2.1 Å", "on_the_relaxed_bare_face": "each element's outermost atom lies at a depth of 0.0 Å for Ta and 0.3 Å for Si", "note": "The lattice lengths are the unstrained crystal's, and the bare levels the strained film's.", "bare_work_function_eV": 3.87}, "fit": "3 cells of TaSi₂(10-10) on 5 of Mo₂N(101), with [1-210] along [11-1], in 95.6 Å² and 201 atoms; the film is strained by +4.9% and −2.8% in the plane and +0.2% along its normal", "values": {"work_of_separation_J_per_m2": 5.24, "shortest_distance_across_A": 2.15, "contact_potential_eV": 0.21}, "standard_errors": {"work_of_separation_J_per_m2": 0.1, "contact_potential_eV": 0.28, "shortest_distance_across_A": 0.13}, "definitions": {"work_of_separation_J_per_m2": "The energy to part the interface into two relaxed slabs, with the film still strained.", "shortest_distance_across_A": "The shortest distance between an atom of the substrate and one of the film.", "contact_potential_eV": "The film's work function less the substrate's, on the bare faces that join.", "standard_errors": "Rough allowances for tied endings, a field in a slab, charge in r²SCAN's bands or a semimetal's gap on the k-mesh. They aren't statistical, and leave out the method's own error."}, "search": ["the learned potential PET-MAD, with D3's dispersion, relaxed 48 placings of 6 pairs of endings, and has a work of separation of 5.43 J/m² for this one", "Mo₂N ends, before relaxing and in one cell of its face, in Mo, Mo at 0.8 Å, MoN at 1.8 Å, MoN at 2.8 Å", "TaSi₂ ends, before relaxing and in one cell of its face, in Ta, Si₂ at 0.7 Å, Si at 1.3 Å, Ta₂ at 2.1 Å", "TaSi₂ is chiral, and the search may have laid it in either hand"], "other_endings": ["in the same DFT with TaSi₂ ending in Si₂, Si at 0.7 Å, Ta₂ at 1.4 Å, Si at 2.2 Å, which ranks 0.10 J/m² behind: contact potential +0.77 eV and work of separation 5.04 J/m², with a bare work function of 4.43 eV for TaSi₂ and Si–Mo nearest across (its joined cell's furthest atom, of Si, moved 1.54 Å; less sure, for a rearranged joined cell)", "in the same DFT with Mo₂N ending in MoN, Mo at 1.0 Å, Mo at 1.8 Å, MoN at 2.8 Å, which ranks 1.16 J/m² behind: contact potential −0.09 eV and work of separation 3.92 J/m², with a bare work function of 3.95 eV for Mo₂N and Si–N nearest across (its joined cell's furthest atom, of Si, moved 1.43 Å; less sure, for a rearranged joined cell)", "another pair of endings ties with the first, in this ranking or in the potential's alone, so its values could have come first"], "bonding": "shortest distance across 2.15 Å (Ta–N, the film's atom first); contacts within 1.17 times their covalent radii and 0.7 Å of both atoms' shortest: Ta–N 1.0 per nm² at 2.15 Å, Si–Mo 26.2 per nm² at 2.42–3.00 Å, Ta–Mo 17.8 per nm² at 2.66–3.25 Å", "structure": {"cell_A": [[-2.128, 4.492, 0.0], [-17.021, -8.985, 0.0], [0.0, 0.0, 40.32]], "symbols": "Mo N N Mo Mo Mo Mo N N Mo Mo Mo Mo N N Mo Mo Mo Mo N N Mo Mo Mo Mo N N Mo Mo Mo Mo N N Mo Mo Mo Mo N N Mo Mo Mo Mo N N Mo Mo Mo Mo N N Mo Mo Mo Mo N N Mo Mo Mo Mo N N Mo Mo Mo Mo N N Mo Mo Mo Mo N N Mo Mo Mo Mo N N Mo Mo Mo Mo N N Mo Mo Mo Mo N N Mo Mo Mo Mo N N Mo Mo Mo Mo N N Mo Mo Mo Mo N N Mo Mo Mo Mo N N Mo Mo Mo Si Si Si Ta Ta Si Si Si Ta Si Si Si Ta Ta Si Si Si Ta Si Si Si Ta Ta Si Si Si Ta Si Si Si Ta Ta Si Si Si Ta Si Si Si Ta Ta Si Si Si Ta Si Si Si Ta Ta Si Si Si Ta Si Si Si Ta Ta Si Si Si Ta Si Si Si Ta Ta Si Si Si Ta Si Si Si Ta Ta Si Si Si Ta", "substrate_atoms": 120, "positions_from_the_learned_potential_A": [[-10.64, -2.52, 7.28], [-12.77, -2.52, 7.06], [-10.64, -4.36, 7.93], [-12.77, -4.28, 8.1], [-12.76, -1.61, 8.93], [-10.64, -3.21, 9.81], [-10.64, -0.39, 10.74], [-10.64, -5.04, 10.83], [-10.64, -2.28, 11.71], [-12.77, -2.39, 11.8], [-10.64, -4.13, 12.73], [-10.64, -1.18, 13.56], [-12.77, -2.92, 14.5], [-10.64, -3.02, 14.55], [-10.64, -0.27, 15.49], [-10.64, -4.86, 15.54], [-10.62, -2.14, 16.44], [-12.78, -3.6, 17.23], [-10.62, -5.38, 18.09], [-10.62, -1.12, 18.21], [-12.7, -2.69, 19.14], [-10.6, -2.96, 19.31], [-10.56, -0.2, 20.01], [-12.61, -1.55, 20.92], [-6.39, -2.52, 7.28], [-8.52, -2.52, 7.06], [-8.52, 0.13, 7.93], [-8.51, -4.28, 8.1], [-8.51, -1.61, 8.93], [-6.38, -3.21, 9.81], [-6.38, -0.39, 10.74], [-8.52, -0.55, 10.83], [-6.39, -2.28, 11.71], [-8.51, -2.39, 11.8], [-8.51, 0.36, 12.73], [-6.38, -1.18, 13.56], [-8.51, -2.92, 14.5], [-6.38, -3.02, 14.55], [-6.38, -0.27, 15.49], [-8.51, -0.37, 15.54], [-6.36, -2.14, 16.45], [-8.49, -3.71, 17.28], [-8.5, -0.92, 18.16], [-6.39, -1.09, 18.25], [-8.52, -2.75, 19.15], [-6.43, -2.97, 19.26], [-6.45, -0.09, 20.04], [-8.63, -2.34, 21.17], [-4.26, 1.97, 7.28], [-6.39, 1.97, 7.06], [-4.26, 0.13, 7.93], [-6.39, 0.21, 8.1], [-4.25, -1.61, 8.93], [-4.26, 1.28, 9.81], [-2.13, -0.39, 10.74], [-4.26, -0.55, 10.83], [-4.26, 2.21, 11.71], [-6.38, 2.11, 11.8], [-4.26, 0.36, 12.73], [-4.26, 3.31, 13.56], [-6.38, 1.57, 14.5], [-4.26, 1.47, 14.55], [-2.13, -0.27, 15.49], [-4.26, -0.37, 15.54], [-4.2, 2.38, 16.55], [-6.38, 0.79, 17.32], [-4.25, -0.89, 18.17], [-2.13, -0.97, 18.46], [-6.44, 1.81, 19.23], [-4.3, 1.56, 19.27], [-2.28, -0.31, 20.47], [-4.53, -1.69, 20.99], [-17.03, -7.01, 7.28], [-2.14, 1.97, 7.06], [-17.03, -8.85, 7.93], [-2.13, 0.21, 8.1], [-2.12, 2.88, 8.93], [-17.02, -7.7, 9.81], [-17.02, -4.88, 10.74], [-2.13, 3.95, 10.83], [-17.02, -6.77, 11.71], [-2.13, 2.11, 11.8], [-17.02, -8.62, 12.73], [-17.02, -5.68, 13.56], [-2.13, 1.57, 14.5], [-17.02, -7.52, 14.55], [-17.02, -4.77, 15.49], [-2.13, 4.12, 15.54], [-17.07, -6.6, 16.49], [-2.14, 0.83, 17.39], [-2.12, 3.48, 18.43], [-17.01, -5.37, 18.26], [-2.19, 1.64, 19.49], [-17.1, -7.19, 19.21], [-16.76, -4.36, 20.04], [-16.78, -8.43, 21.51], [-14.9, -2.52, 7.28], [-14.9, -7.01, 7.06], [-14.9, -4.36, 7.93], [-17.02, -4.28, 8.1], [-14.89, -6.1, 8.93], [-14.89, -3.21, 9.81], [-12.77, -4.88, 10.74], [-14.9, -5.04, 10.83], [-14.9, -2.28, 11.71], [-14.89, -6.88, 11.8], [-14.89, -4.13, 12.73], [-12.77, -5.68, 13.56], [-14.89, -7.42, 14.5], [-14.89, -3.02, 14.55], [-12.77, -4.77, 15.49], [-14.89, -4.86, 15.54], [-12.76, -6.62, 16.45], [-17.07, -3.58, 17.3], [-14.86, -5.25, 18.14], [-12.76, -5.42, 18.22], [-14.89, -7.02, 19.13], [-14.81, -2.76, 19.2], [-12.68, -4.53, 20.14], [-14.78, -6.11, 20.97], [-11.74, -3.73, 33.26], [-8.6, -4.4, 33.26], [-8.4, -0.33, 32.81], [-12.68, -1.26, 32.1], [-9.79, -2.39, 32.1], [-7.34, -2.58, 31.48], [-8.75, -4.61, 30.67], [-11.6, -3.54, 30.67], [-8.4, -0.33, 30.02], [-12.75, -1.17, 29.41], [-9.72, -2.48, 29.4], [-7.33, -2.58, 28.73], [-11.66, -3.46, 28.01], [-10.82, -0.19, 28.02], [-8.41, -0.29, 27.24], [-9.84, -2.32, 26.58], [-12.69, -1.24, 26.62], [-7.36, -2.5, 25.95], [-11.73, -3.38, 25.22], [-10.86, -0.15, 25.28], [-8.45, -0.2, 24.66], [-10.71, -5.63, 23.93], [-9.83, -2.31, 23.89], [-7.33, -2.22, 23.26], [-10.95, -0.21, 22.49], [-11.13, -3.58, 21.97], [-8.45, 0.2, 21.91], [-6.07, -0.74, 33.26], [-2.92, -1.41, 33.26], [-2.72, 2.66, 32.81], [-7.01, 1.73, 32.1], [-4.12, 0.61, 32.1], [-1.66, 0.42, 31.48], [-3.07, -1.61, 30.67], [-5.92, -0.54, 30.67], [-2.73, 2.67, 30.02], [-7.08, 1.83, 29.41], [-4.04, 0.52, 29.4], [-1.66, 0.42, 28.73], [-5.98, -0.46, 28.01], [-5.14, 2.8, 28.02], [-2.72, 2.61, 27.25], [-4.11, 0.58, 26.61], [-7.01, 1.74, 26.61], [-1.64, 0.33, 25.94], [-5.99, -0.36, 25.29], [-5.05, 2.66, 25.29], [-2.64, 2.48, 24.57], [-7.01, 1.86, 23.89], [-3.98, 0.44, 23.89], [-1.6, 0.26, 23.09], [-4.85, 2.6, 22.56], [-6.02, -0.32, 22.53], [-2.46, 2.31, 21.54], [-17.41, -6.73, 33.26], [-14.27, -7.4, 33.26], [-14.07, -3.33, 32.81], [-18.35, -4.26, 32.1], [-15.47, -5.38, 32.1], [-13.01, -5.57, 31.48], [-14.42, -7.6, 30.67], [-17.27, -6.53, 30.67], [-14.07, -3.32, 30.02], [-18.43, -4.16, 29.41], [-15.39, -5.47, 29.4], [-13.01, -5.57, 28.73], [-17.33, -6.45, 28.01], [-16.49, -3.19, 28.02], [-14.07, -3.31, 27.24], [-15.47, -5.36, 26.65], [-18.34, -4.32, 26.69], [-13.02, -5.54, 25.94], [-17.3, -6.51, 25.31], [-16.48, -3.23, 25.35], [-14.1, -3.28, 24.6], [-18.41, -4.4, 24.11], [-15.41, -5.4, 23.99], [-12.99, -5.32, 22.76], [-16.71, -3.35, 22.7], [-17.1, -5.89, 22.06], [-14.34, -3.27, 21.94]], "relaxed_positions_A": [[-10.64, -2.52, 7.28], [-12.77, -2.52, 7.06], [-10.64, -4.36, 7.93], [-12.77, -4.28, 8.1], [-12.76, -1.61, 8.93], [-10.64, -3.21, 9.81], [-10.64, -0.39, 10.74], [-10.64, -5.04, 10.83], [-10.64, -2.28, 11.71], [-12.77, -2.39, 11.8], [-10.64, -4.13, 12.73], [-10.64, -1.18, 13.56], [-12.77, -2.92, 14.5], [-10.64, -3.02, 14.55], [-10.64, -0.27, 15.49], [-10.64, -4.86, 15.54], [-10.63, -2.15, 16.46], [-12.79, -3.61, 17.25], [-10.64, -5.38, 18.11], [-10.63, -1.1, 18.24], [-12.71, -2.67, 19.18], [-10.62, -2.92, 19.34], [-10.57, -0.19, 20.05], [-12.68, -1.5, 20.95], [-6.39, -2.52, 7.28], [-8.52, -2.52, 7.06], [-8.52, 0.13, 7.93], [-8.51, -4.28, 8.1], [-8.51, -1.61, 8.93], [-6.38, -3.21, 9.81], [-6.38, -0.39, 10.74], [-8.52, -0.55, 10.83], [-6.39, -2.28, 11.71], [-8.51, -2.39, 11.8], [-8.51, 0.36, 12.73], [-6.38, -1.18, 13.56], [-8.51, -2.92, 14.5], [-6.38, -3.02, 14.55], [-6.38, -0.27, 15.49], [-8.51, -0.37, 15.54], [-6.39, -2.13, 16.46], [-8.51, -3.71, 17.27], [-8.5, -0.94, 18.18], [-6.38, -1.08, 18.27], [-8.52, -2.78, 19.17], [-6.42, -2.93, 19.27], [-6.53, -0.1, 20.07], [-8.63, -2.29, 21.17], [-4.26, 1.97, 7.28], [-6.39, 1.97, 7.06], [-4.26, 0.13, 7.93], [-6.39, 0.21, 8.1], [-4.25, -1.61, 8.93], [-4.26, 1.28, 9.81], [-2.13, -0.39, 10.74], [-4.26, -0.55, 10.83], [-4.26, 2.21, 11.71], [-6.38, 2.11, 11.8], [-4.26, 0.36, 12.73], [-4.26, 3.31, 13.56], [-6.38, 1.57, 14.5], [-4.26, 1.47, 14.55], [-2.13, -0.27, 15.49], [-4.26, -0.37, 15.54], [-4.21, 2.37, 16.55], [-6.39, 0.79, 17.32], [-4.25, -0.88, 18.18], [-2.16, -0.99, 18.45], [-6.44, 1.82, 19.23], [-4.32, 1.56, 19.34], [-2.31, -0.3, 20.44], [-4.49, -1.68, 21.01], [-17.03, -7.01, 7.28], [-2.14, 1.97, 7.06], [-17.03, -8.85, 7.93], [-2.13, 0.21, 8.1], [-2.12, 2.88, 8.93], [-17.02, -7.7, 9.81], [-17.02, -4.88, 10.74], [-2.13, 3.95, 10.83], [-17.02, -6.77, 11.71], [-2.13, 2.11, 11.8], [-17.02, -8.62, 12.73], [-17.02, -5.68, 13.56], [-2.13, 1.57, 14.5], [-17.02, -7.52, 14.55], [-17.02, -4.77, 15.49], [-2.13, 4.12, 15.54], [-17.04, -6.59, 16.48], [-2.14, 0.82, 17.39], [-2.15, 3.53, 18.35], [-17.03, -5.37, 18.31], [-2.17, 1.68, 19.45], [-17.05, -7.21, 19.28], [-16.75, -4.39, 20.11], [-16.73, -8.45, 21.58], [-14.9, -2.52, 7.28], [-14.9, -7.01, 7.06], [-14.9, -4.36, 7.93], [-17.02, -4.28, 8.1], [-14.89, -6.1, 8.93], [-14.89, -3.21, 9.81], [-12.77, -4.88, 10.74], [-14.9, -5.04, 10.83], [-14.9, -2.28, 11.71], [-14.89, -6.88, 11.8], [-14.89, -4.13, 12.73], [-12.77, -5.68, 13.56], [-14.89, -7.42, 14.5], [-14.89, -3.02, 14.55], [-12.77, -4.77, 15.49], [-14.89, -4.86, 15.54], [-12.78, -6.61, 16.45], [-17.08, -3.59, 17.28], [-14.86, -5.3, 18.17], [-12.76, -5.42, 18.26], [-14.88, -7.05, 19.17], [-14.82, -2.78, 19.24], [-12.68, -4.51, 20.17], [-14.82, -6.1, 21.02], [-11.67, -3.73, 33.37], [-8.53, -4.41, 33.37], [-8.33, -0.33, 32.92], [-12.62, -1.26, 32.21], [-9.73, -2.39, 32.21], [-7.27, -2.58, 31.6], [-8.68, -4.61, 30.78], [-11.53, -3.54, 30.78], [-8.34, -0.33, 30.13], [-12.69, -1.17, 29.52], [-9.65, -2.48, 29.51], [-7.27, -2.58, 28.84], [-11.59, -3.46, 28.12], [-10.75, -0.19, 28.13], [-8.34, -0.29, 27.32], [-9.78, -2.33, 26.67], [-12.61, -1.25, 26.7], [-7.3, -2.49, 25.99], [-11.64, -3.4, 25.3], [-10.77, -0.18, 25.36], [-8.38, -0.18, 24.73], [-10.6, -5.67, 23.98], [-9.72, -2.34, 23.97], [-7.25, -2.07, 23.24], [-10.92, -0.28, 22.48], [-11.16, -3.45, 22.07], [-8.41, 0.23, 22.0], [-6.0, -0.74, 33.37], [-2.86, -1.41, 33.37], [-2.66, 2.66, 32.92], [-6.94, 1.73, 32.21], [-4.05, 0.61, 32.21], [-1.6, 0.42, 31.6], [-3.01, -1.61, 30.78], [-5.86, -0.54, 30.78], [-2.66, 2.67, 30.13], [-7.01, 1.83, 29.52], [-3.98, 0.52, 29.51], [-1.59, 0.42, 28.84], [-5.92, -0.46, 28.12], [-5.08, 2.8, 28.13], [-2.66, 2.61, 27.35], [-4.05, 0.58, 26.71], [-6.95, 1.75, 26.7], [-1.58, 0.33, 26.04], [-5.95, -0.33, 25.38], [-5.01, 2.68, 25.4], [-2.63, 2.5, 24.8], [-6.97, 1.92, 23.98], [-3.92, 0.44, 23.95], [-1.56, 0.25, 23.14], [-4.8, 2.59, 22.6], [-5.93, -0.15, 22.51], [-2.42, 2.28, 21.49], [-17.35, -6.73, 33.37], [-14.21, -7.4, 33.37], [-14.0, -3.33, 32.92], [-18.29, -4.26, 32.21], [-15.4, -5.38, 32.21], [-12.94, -5.57, 31.6], [-14.35, -7.6, 30.78], [-17.21, -6.53, 30.78], [-14.01, -3.32, 30.13], [-18.36, -4.16, 29.52], [-15.33, -5.47, 29.51], [-12.94, -5.57, 28.84], [-17.27, -6.45, 28.12], [-16.43, -3.19, 28.13], [-14.01, -3.31, 27.31], [-15.41, -5.38, 26.72], [-18.27, -4.32, 26.79], [-12.95, -5.56, 26.03], [-17.23, -6.52, 25.39], [-16.41, -3.24, 25.41], [-14.03, -3.3, 24.71], [-18.35, -4.41, 24.19], [-15.37, -5.38, 24.01], [-12.87, -5.35, 22.76], [-16.67, -3.35, 22.75], [-17.11, -5.91, 22.15], [-14.32, -3.33, 21.99]], "largest_force_eV_per_A": 0.055}, "notes_on_the_results": {"warnings": ["The joined cell has rearranged, moving an atom of Mo in Mo₂N by 3.4 Å, and another search could end elsewhere.", "The crystals have begun to react or mix, and the values include that. These atoms have lost at least half of their shortest bonds to their own crystal, and are bonded to the other: 1 Mo of Mo₂N (from N to Si)."]}, "run_times": ["structure search with the learned potential PET-MAD and D3 (201 atoms): 428 s on 16 vCPUs (AMD EPYC).", "r²SCAN+rVV10 relaxation of a slab in our DFT code, 8 runs (81 to 201 atoms): 132 to 3,620 s each on 16 vCPUs (AMD EPYC, Intel Xeon).", "r²SCAN+rVV10 single point of a slab in our DFT code, 3 runs (201 atoms): 238 to 463 s each on 60 vCPUs (AMD EPYC, Intel Xeon).", "r²SCAN+rVV10 single point of a slab in our DFT code, 4 runs (81 to 120 atoms): 48 to 165 s each on 16 vCPUs (AMD EPYC, Intel Xeon)."]}